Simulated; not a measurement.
{"fragment": "Al(N(CH3)2)", "formula": "AlC2H6N", "face": "Mo(110)", "about": "Part of a network of reactions for the thermal atomic layer deposition of Mo on itself. The slab was cut from the crystal at rev-vdW-DF2's lattice (a = 3.149 Å), and is 6.7 Å thick, with its lowest 50% of atoms held. In rev-vdW-DF2's tests of this slab with Cl, CO and an adatom, a finer k-mesh than the energies' moved an energy of adsorption by up to 0.03 eV (1.5%), a wider cell (where the site was the same) by 0.02 eV (0.8%), and more held layers by 0.02 eV (0.9%), where the percentages are of those energies' mean size. ", "method": "Plane-wave PAW DFT. rev-vdW-DF2 made the structures and vibrations, from starts that learned potentials proposed, and r²SCAN+rVV10, optB88-vdW and RPBE are single points on those structures. optB88-vdW is close kin to rev-vdW-DF2, so their agreement shows little, and RPBE has no dispersion, so it binds large fragments too weakly. A star marks what is adsorbed. Each fragment is alone in its cell on a clean face, where a film that grows is crowded and rough. Energies are electronic, with no zero-point energy unless they say so. The slab is Mo64, with its lowest 32 atoms held, in a cell of 1.12 nm² by 25 Å, with a dipole correction. Its k-mesh is 2×2 shifted for structures and 3×3 for energies, which are extrapolated from a Gaussian smearing of 0.2 eV. Each energy had a search for lower electronic states. rev-vdW-DF2's also tested for a magnet, and the other methods have spin only where it found one. Free molecules and solids were relaxed in rev-vdW-DF2 too, in cells and meshes of their own, and each method has one cutoff for them and the slab. Atoms count as bonded within 1.22 times the sum of their covalent radii plus 0.1 Å, and hollows of different stacking aren't told apart. Wavenumbers are with the slab held still, so by the reduced mass the stretch of a bond to one of its atoms is too low, by up to about half where that atom is much the lighter.", "search": "The learned potential PET-MAD relaxed 112 starts, which were made by docking it at random sites. It then tried 64 changes to the lowest. Another learned potential relaxed 144 more starts. DFT relaxed 5 of the proposed structures.", "known_errors": ["Against 9 binding energies of H, O and small molecules on Ru, Rh and Ir, derived from measurements, the mean absolute error was 0.33 eV (29% of the mean size) in rev-vdW-DF2, 0.49 (43%) in r²SCAN+rVV10, 0.33 (29%) in optB88-vdW and 0.29 (25%) in RPBE. In rev-vdW-DF2, all of them were too strong. RPBE's error is mostly that of NH₃ and two alkanes, which it binds too weakly or not at all. In rev-vdW-DF2, 7 differences between them of over 0.2 eV (0.61 on average) were 25% off, and 100% had the right sign. So rev-vdW-DF2 missed our pass mark (0.2 eV and 25%, with differences under 50% off and 85% right in sign). Trends between faces are barely tested. No measured case had a halogen, a precursor or a large ligand, or was on Mo or a compound.", "In all 26 whole reactions that were checked against tabulated enthalpies (of metal halides, carbonyls and RuO₄), all four methods put the way from the gaseous precursor to the film too far uphill, by a mean 1.6 to 1.9 eV a molecule (47% to 57% of the mean size). Their spread doesn't show this error, and how it's shared among the steps is unknown.", "A random 75 early fragments were searched again, about three times as hard and from another seed. In rev-vdW-DF2 that found a state over 0.1 eV lower (3% of a mean formation energy) in 6 of them, by at most 0.8 eV. The larger ones among them had had about 50 to 65 starts on PET-MAD, where later ones have 112."], "formation_energy_eV": {"reaction": "Al(solid) + 2 CH4(g) + NH3(g) → Al(N(CH3)2)* + 2.5 H2(g)", "rev-vdW-DF2": 0.15, "r²SCAN+rVV10": 0.33, "optB88-vdW": 0.01, "RPBE": 1.49, "range": "1.48 eV, 299% of their mean size (0.32 eV without RPBE)", "signs": "too near zero to tell"}, "in_rev-vdW-DF2": {"bonded": "Al to 4 Mo; N to 1 Mo", "bonds_to_the_slab_Å": {"Al1–Mo(s)": [2.51, 2.67, 3.02, 3.04], "N6–Mo(s)": [2.37]}, "own_bonds_Å": {"Al1–N6": 1.9, "C2–N6": 1.48, "N6–C7": 1.48}, "bader_charge_e": 0.11, "bader_charges_e": {"Al1": 0.88, "C2": 0.29, "N6": -1.35, "C7": 0.28}, "work_function_eV": {"clean": 4.84, "with_it": 4.14}, "d_band_centre_of_the_bonded_atoms_when_clean_eV": -0.21, "largest_move_of_a_slab_atom_Å": 0.11, "wavenumbers_cm-1": "55 80 102 155 162 219 232 257 266 334 408 555 909 1010 1060 1105 1109 1203 1369 1395 1413 1426 1428 1443 2843 2848 2909 2913 2970 2973", "poses_and_their_eV_above_it_on_the_structures_mesh": [["Al to 4 Mo; N to 1 Mo", 0.0], ["Al to 4 Mo; N to 1 Mo", 0.1], ["Al to 4 Mo", 0.15]], "structure_Å": "Al1 0.00 0.00 2.07; C2 -2.38 -1.37 3.08; H3 -2.86 -0.44 2.72; H4 -2.31 -1.33 4.18; H5 -3.04 -2.22 2.80; N6 -1.05 -1.53 2.47; C7 -0.40 -2.71 3.07; H8 -0.39 -2.64 4.17; H9 0.64 -2.81 2.71; H10 -0.95 -3.64 2.79; Mo(s) -1.89 1.16 0.02; Mo(s) -1.03 -1.48 0.10; Mo(s) 0.84 1.17 0.01; Mo(s) 1.74 -1.41 0.02"}, "run_times": ["a search for a fragment's poses with the learned potential PET-MAD (74 atoms): 255 s on 16 vCPUs (AMD EPYC).", "relaxations with a learned potential, and not DFT (74 atoms): 30 s on one shared H100.", "rev-vdW-DF2 relaxation of a slab, 6 runs (64 to 74 atoms): 29 to 584 s each on 16 vCPUs (AMD EPYC, Intel Xeon).", "rev-vdW-DF2 single point on a slab, with a search for lower electronic states, 3 runs (64 to 74 atoms): 20 to 710 s each on 16 vCPUs (AMD EPYC, Intel Xeon).", "r²SCAN+rVV10 single point on a slab, with a search for lower electronic states, 2 runs (64 to 74 atoms): 143 to 166 s each on 16 vCPUs (AMD EPYC).", "optB88-vdW single point on a slab, with a search for lower electronic states, 2 runs (64 to 74 atoms): 41 to 53 s each on 16 vCPUs (AMD EPYC).", "RPBE single point on a slab, with a search for lower electronic states, 2 runs (64 to 74 atoms): 45 to 115 s each on 16 vCPUs (AMD EPYC, Intel Xeon).", "rev-vdW-DF2 force constants of an adsorbate by finite differences in the DFT code, 2 runs (74 atoms): 431 to 893 s each on 16 vCPUs (AMD EPYC, Intel Xeon)."]}